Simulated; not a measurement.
{"formula": "BaLaCuS3", "space_group": "Pnma", "property": "refractive index and optical absorption", "method": {"name": "r²SCAN by independent particles, moved to HSE06's gap, without excitons, local fields, phonons or spin–orbit coupling", "program": "dft", "known_error": "In our tests on 54 crystals with direct gaps over 1.2 eV, it missed the refractive index measured below the gap by 3% on average, while Abbe numbers were about a quarter too high, and absorption near the edge was often only half the measured."}, "notes": ["r²SCAN misplaces the f levels of La, so the transitions from or to them are unreliable.", "The onsets share the error of HSE06's gap. In our tests on 80 compounds of Cu or Ag, HSE06 missed the measured gap by 0.35 eV on average, and was usually too narrow.", "The remaining notes are on the crystal's structure and ground state.", "r²SCAN puts Cu's and Ag's filled d levels too high, so such a compound's gap is typically 0.6 to 1.1 eV too narrow, and can close."], "caution": "Some of these results are doubtful; see the notes after them.", "structure": {"cell": {"a": 11.365, "b": 4.244, "c": 11.833}, "sites": [["Ba", "4c", 0.183, 0.25, 0.0086], ["La", "4c", 0.011, 0.25, 0.6814], ["Cu", "4c", 0.2533, 0.25, 0.2918], ["S", "4c", 0.1124, 0.25, 0.4402], ["S", "4c", 0.2747, 0.25, 0.7055], ["S", "4c", 0.4483, 0.25, 0.3497]], "relaxed_in": "r²SCAN", "starting_structure": "a calculated one from the Materials Project"}, "values": {"refractive_index_at_long_wavelengths": 2.51, "electronic_permittivity": 6.31, "refractive_index_at_589_nm": 2.76, "refractive_index_at_589_nm_by_polarisation": {"along a": 2.75, "along b": 2.73, "along c": 2.82}, "birefringence_at_long_wavelengths": 0.026, "birefringence_at_589_nm": 0.09, "abbe_number": null, "onset_of_direct_absorption_at_1_per_μm_eV": 2.12, "onset_above_band_gap_eV": 0.2, "onset_of_direct_absorption_at_10_per_μm_eV": 3.23, "direct_absorption_at_589_nm_per_μm": 0.79, "efficiency_of_an_ideal_solar_cell_0.5_μm_thick_by_direct_absorption_percent": 17.3}, "ground_state": {"method": "r²SCAN", "program": "dft", "energy_above_hull_meV_per_atom": 0, "magnetic_order": "none"}, "notes_on_the_results": {"notes": ["Every transition is moved up by 0.65 eV, which makes the least direct gap 1.92 eV, as in HSE06. That is also its band gap.", "The transition across r²SCAN's least direct gap, at Γ, is forbidden or nearly so: its Kane energy 2|p|²/m is under 0.01 eV. The first transition at that point whose mean Kane energy is 1 eV or more lies 1.10 eV higher.", "Some polarisation reaches 1 per μm at 2.05 eV, and at 2.46 eV all of them do, a spread of 0.41 eV. By axis, it is first reached at 2.36 eV along a, 2.46 eV along b and 2.05 eV along c.", "Up to 9 eV, the mean ε₂, smoothed, has peaks of 6.1 at 4.0 eV and 8.5 at 7.7 eV.", "Light of 589 nm lies above the direct gap, so the index there is the real part of a complex one, which we haven't tested and which can change fast with the wavelength. The mean index rises by 0.1785 from 656 to 486 nm, for an Abbe number of 9.9, which doesn't count, since the crystal absorbs at or near those wavelengths.", "Sunlight (AM1.5G) offers 16.4 mA/cm² above the band gap of 1.92 eV, of which a film 500 nm thick on a mirror, with no reflection at its front, absorbs 11.6. With only the radiative loss of a perfect absorber with that gap, a film's efficiency would be 17.3%."]}, "run_times": {"this_property": ["HSE06 single point (24 atoms, 32 k-points): 36 s on 32 vCPUs (AMD EPYC).", "r²SCAN single point with independent-particle optics (24 atoms, 32 k-points, 173 empty bands): 6.7 min on 16 vCPUs (AMD EPYC).", "r²SCAN single point with independent-particle optics (24 atoms, 32 k-points, 1 k-point for the optics, 104 empty bands): 51 s on 4 vCPUs (AMD EPYC).", "Together these used 2.2 vCPU-hours."]}}